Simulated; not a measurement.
{"formula": "K3Mo10O30", "space_group": "C2/m", "property": "relaxed structure and ground state", "method": {"name": "optB86b-vdW", "program": "VASP 6.6.1", "in_general": "The crystal is relaxed with density functional theory in VASP, a plane-wave PAW code, using optB86b-vdW, a nonlocal van der Waals functional, with spin. DFT starts from a learned potential's guess (PET-MAD or PET-OMat) where that lies near the starting structure, and from the starting structure too where the guess goes far. A few collinear magnetic orders are tried wherever a moment survives, and the relaxation keeps the starting symmetry unless such an order lowers it. All this is at 0 K, for perfectly ordered crystals, without zero-point energy, spin–orbit coupling or a Hubbard U. VASP gives the energies, forces and stresses, and our own optimiser moves the atoms and the cell, with the stress corrected for the finite cutoff."}, "structure": {"cell": {"a": 18.299, "b": 7.561, "c": 9.92, "beta": 117.9}, "sites": [["K", "2a", 0, 0, 0], ["K", "4i", 0.3143, 0, 0.7818], ["Mo", "4i", 0.2736, 0, 0.3268], ["Mo", "8j", 0.0801, 0.2452, 0.4566], ["Mo", "8j", 0.1378, 0.2507, 0.8463], ["O", "4e", 0.25, 0.25, 0], ["O", "4i", 0.0804, 0, 0.4875], ["O", "4i", 0.1412, 0, 0.831], ["O", "4i", 0.1805, 0, 0.1642], ["O", "4i", 0.2501, 0, 0.4757], ["O", "4i", 0.3447, 0, 0.1887], ["O", "4i", 0.4127, 0, 0.5078], ["O", "8j", 0.0376, 0.253, 0.6467], ["O", "8j", 0.0876, 0.2823, 0.9516], ["O", "8j", 0.1012, 0.2476, 0.3068], ["O", "8j", 0.186, 0.2571, 0.6603]], "relaxed_in": "optB86b-vdW", "starting_structure": "a measured one from the Crystallography Open Database", "before_relaxation": {"space_group": "C2/m", "cell": {"a": 18.255, "b": 7.564, "c": 9.894, "beta": 117.6}, "sites": [["K", "2a", 0, 0, 0], ["K", "4i", 0.3118, 0, 0.7803], ["Mo", "4i", 0.2741, 0, 0.3264], ["Mo", "8j", 0.0795, 0.2446, 0.4572], ["Mo", "8j", 0.1385, 0.2501, 0.8463], ["O", "4e", 0.25, 0.25, 0], ["O", "4i", 0.0801, 0, 0.4891], ["O", "4i", 0.1412, 0, 0.8305], ["O", "4i", 0.1809, 0, 0.1633], ["O", "4i", 0.2502, 0, 0.474], ["O", "4i", 0.3437, 0, 0.187], ["O", "4i", 0.4109, 0, 0.5067], ["O", "8j", 0.0379, 0.254, 0.6459], ["O", "8j", 0.0884, 0.2821, 0.9508], ["O", "8j", 0.1014, 0.2444, 0.3085], ["O", "8j", 0.1853, 0.2578, 0.661]]}}, "values": {"volume_Å3_per_atom": 14.11, "density_g_per_cm3": 4.26, "formation_energy_eV_per_atom": -2.149, "band_gap_eV": 0.0, "magnetic_order": "none"}, "measured": ["Measured at an unlisted temperature: a = 18.255 Å, b = 7.564 Å, c = 9.894 Å and β = 117.60° (Zeitschrift für Kristallographie 149, 127, 1979; COD 8103530). The relaxed volume is 0.2% larger. In the measured cell, the relaxed fractional coordinates put every atom within 0.05 Å of its measured place."], "notes_on_the_results": {"notes": ["Relaxed K₃Mo₁₀O₃₀: space group C2/m, 43 atoms in the primitive cell, 14.11 Å³ per atom, 4.26 g/cm³", "Neighbours: K1 has 10 O (4 at 2.84, 2 at 2.92 and 4 at 3.31 Å) [2 more O at 3.68 Å]. K2 has 10 O (7 at 2.70 to 2.91 and 3 at 3.42 to 3.47 Å) [5 more O at 3.81 to 3.90 Å]. Mo1 has 6 O (2 at 1.71 to 1.72, 2 at 1.96 and 2 at 2.29 to 2.33 Å, the nearest two 106° apart) [MoO₆ octahedron, uneven bonds, angles 73 to 106°]. Mo2 and Mo3 have 6 O (5 at 1.70 to 2.05 and 1 at 2.35 to 2.39 Å) [MoO₆ octahedron, uneven bonds, angles 72 to 111°]. O1 has 2 Mo at 1.90 Å (180° apart) and 2 K at 3.47 Å. O2 has 2 Mo at 1.88 Å (161° apart). O3 has 2 Mo at 1.91 Å (169° apart) and 1 K at 3.42 Å. O4 and O5 have 1 Mo at 1.71 to 1.72 Å and 1 K at 2.70 to 2.92 Å. O6, O7 and O8 have 3 Mo (2 at 1.90 to 1.97 and 1 at 2.29 to 2.35 Å, the nearest two 146 to 161° apart). O9 has 1 Mo at 1.70 Å and 2 K at 2.84 and 2.91 Å. O10 has 1 Mo at 1.70 Å and 2 K at 2.84 and 3.31 Å. O11 has 3 Mo (1 at 1.96, 1 at 2.05 and 1 at 2.39 Å, the nearest two 105° apart) and 1 K at 2.84 Å. The shortest Mo–Mo distance is 3.18 Å and K–Mo 3.86 Å.", "Formation energy: −2.149 eV per atom, from bcc K (space group Im-3m), bcc Mo (space group Im-3m) and O₂ molecules.", "Magnetism: no moments. No lower state came from starting with parallel or opposed spins.", "Band gap (optB86b-vdW): none, so it is a metal. Its Fermi level lies about 1.2 eV above a gap of about 0.7 eV, with 3 electrons between them for every 43 atoms. The density of states at the Fermi level, averaged over about 0.1 eV, is 0.09 per eV per atom."]}, "run_times": {"this_calculation": ["The learned potential PET-MAD, first guess at the structure, which DFT may not use (43 atoms): 21 s on 4 vCPUs (AMD EPYC).", "VASP, optB86b-vdW single point, 10 runs (43 atoms): from 3.2 min (30 k-points, light settings) to 18 min (30 k-points, spin-polarised, light settings) on 32 vCPUs, summing to 1.7 h.", "The learned potential PET-OMat, finite-difference Hessian to precondition DFT's relaxation (43 atoms): 15 s on 4 vCPUs (AMD EPYC).", "VASP, optB86b-vdW relaxation (43 atoms, 36 k-points, 6 steps): 26 min on 32 vCPUs (AMD EPYC).", "VASP, optB86b-vdW single point with band energies (43 atoms, 100 k-points, bands at 79 k-points): 32 min on 32 vCPUs (Intel Xeon).", "Together these used 84 vCPU-hours."]}}